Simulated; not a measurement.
{"formula": "Fe", "space_group": "P6_3/mmc", "property": "surface energy and work function", "of": {"face": "(1 0 -1 1)", "termination": "Fe, with Fe at 0.33 Å beneath it as cut"}, "method": {"name": "r²SCAN on a slab", "program": "dft"}, "notes": ["The cut breaks 56.4 Fe–Fe (2.53 to 2.64 Å) bonds per nm², for the two new faces together.", "The slab is bare and stoichiometric. A learned potential (PET-OMat) chose its cut and starting positions, from which r²SCAN relaxed it.", "The remaining notes are on the crystal's structure and ground state.", "r²SCAN can give a metal moments that are too large, or that the real one lacks, and can choose the wrong order."], "caution": "Some of these results are doubtful; see the notes after them.", "structure": {"cell": {"a": 2.531, "c": 4.39}, "sites": [["Fe", "2c", "1/3", "2/3", 0.25]], "relaxed_in": "r²SCAN", "starting_structure": "a calculated one from the Materials Project", "slab": {"atoms": 14, "thickness_A": 13.7, "surface_cell": {"a": 2.53, "b": 5.07, "gamma": 75.5}}}, "values": {"surface_energy_J_per_m2": null, "work_function_eV": null}, "ground_state": {"method": "r²SCAN", "program": "dft", "energy_above_hull_meV_per_atom": 168, "magnetic_order": "ferromagnetic"}, "notes_on_the_results": {"notes": ["More than 3.5 Å below the face, neighbouring atoms move 0.7 Å against each other as the slab relaxes, so it may no longer be a piece of this crystal. So its figures are unreliable, and none is given as a value.", "The remaining notes are on the crystal's structure and ground state.", "Another structure of this formula, a measured one (COD 9006587) in space group Im-3m, lies 168 meV per atom below the crystal."], "on_the_method": {"known_error": "None applies, since it gives no value."}}, "run_times": {"this_property": ["The learned potential PET-OMat, first guess at the structure, which DFT may not use (2 atoms): 7 s on 4 vCPUs (Intel Xeon).", "The learned potential PET-OMat, screening and relaxations of candidate slabs, 3 runs (at most 96 atoms): from 18 s (1 face) to 77 s (12 faces) on 16 vCPUs (AMD EPYC), summing to 2.1 min.", "r²SCAN relaxation in a fixed cell, 3 runs (spin-polarised, cell with vacuum): from 9 s (8 atoms, 225 k-points, 4 steps) to 81 s (14 atoms, 120 k-points, 7 steps) on 16 vCPUs (AMD EPYC), summing to 2.4 min.", "r²SCAN single point, 4 runs (spin-polarised): from 11 s (2 atoms, 7,260 k-points) to 75 s (2 atoms, 8,228 k-points) on 4 vCPUs (AMD EPYC), summing to 2.7 min.", "r²SCAN single point, 2 runs (14 atoms, spin-polarised, cell with vacuum): 52 s (286 k-points) and 80 s (242 k-points) on 16 vCPUs (AMD EPYC).", "Together these used 2.0 vCPU-hours.", "These runs were for 3 cuts of its faces together."]}}